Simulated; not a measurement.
{"formula": "Ca4La", "space_group": "R-3m", "property": "magnetic moments under pressure", "method": {"name": "r²SCAN, from cells of slightly less and more volume with the shape and atoms relaxed, at 0 K", "program": "dft", "known_error": "In our tests of r²SCAN on three strongly magnetic metals, the net moment's fall with pressure was within 12% of the measured one in two of them, but three times too small in YFe₂, and in 29 crystals whose d ln m/d ln V was 1 or more, another meta-GGA found no magnetic order in half, and typically differed by a factor of two in the rest."}, "notes": ["The remaining notes are on the crystal's structure and ground state.", "r²SCAN can give a metal moments that are too large, or that the real one lacks, and can choose the wrong order."], "structure": {"cell": {"a": 3.867, "c": 48.888}, "sites": [["Ca", "6c", 0, 0, 0.2], ["Ca", "6c", 0, 0, 0.3997], ["La", "3a", 0, 0, 0]], "relaxed_in": "r²SCAN", "starting_structure": "a calculated one from the Alexandria database"}, "values": {"log_moment_slope_with_log_volume": 0.55, "hydrostatic_bulk_modulus_GPa": 19.2}, "ground_state": {"method": "r²SCAN", "program": "dft", "energy_above_hull_meV_per_atom": 20, "magnetic_order": "antiferromagnetic"}, "notes_on_the_results": {"notes": ["With 2% less and more volume (steps of 0.02 in ln V), and the shape and atoms relaxed, in the same magnetic order, the pressure changes by +0.39 and −0.37 GPa, which is a bulk modulus of 19.2 GPa. Each 1% of volume changes a by 0.33% and c by 0.33%.", "The integral of the spin density's size, which is 0.44 μB per atom, changes by −1.15% when squeezed and by +1.07% when stretched, so d ln m/d ln V is 0.55."]}, "run_times": {"this_property": ["r²SCAN relaxation in a fixed cell, 5 runs (10 atoms, 256 k-points, spin-polarised): from 15 s (1 step) to 57 s (2 steps) on 16 vCPUs, summing to 2.5 min."]}}